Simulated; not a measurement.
{"formula": "HgCdSe2", "space_group": "P3m1", "property": "infrared spectrum", "method": {"name": "r²SCAN+rVV10, from the harmonic vibrations at Γ and the Born charges, with the response to a field in r²SCAN", "program": "dft", "known_error": "In our tests of r²SCAN on 200 measured infrared and Raman lines of 41 crystals, half of the frequencies were within 1.6% and nine in ten within 7%, soft ones worst, but no intensity was compared with a measurement."}, "notes": ["By symmetry, the optical modes are 3A1 + 3E, seen in both Raman and infrared spectra.", "Only a few kinds of bond are examined in naming a mode's motion, so it may also stretch others.", "The lines are at their harmonic, transverse frequencies. Stability away from Γ wasn't calculated. Intensities are areas, averaged over directions and for a mole of the formula as it's written. A relative one has the largest as 100. Brackets give the direction of the field that is absorbed. Only the main shares of the kinetic energy are given."], "caution": "Some of these results are doubtful; see the notes after them.", "values": {"infrared_active_lines": 6, "strongest_line_cm-1": null}, "structure": {"cell": {"a": 4.332, "c": 7.069}, "sites": [["Hg", "1a", 0, 0, 0], ["Cd", "1b", "1/3", "2/3", 0.4972], ["Se", "1a", 0, 0, 0.3769], ["Se", "1b", "1/3", "2/3", 0.8725]], "relaxed_in": "r²SCAN+rVV10", "starting_structure": "a calculated one from the Open Quantum Materials Database"}, "ground_state": {"method": "r²SCAN+rVV10", "program": "dft", "energy_above_hull_meV_per_atom": 18, "magnetic_order": "none"}, "notes_on_the_results": {"notes": ["In r²SCAN+rVV10 the gap is only 0.10 eV, just under our limit of 0.1 eV, below which the response to a field may not be converged. So the spectrum's numbers are only as calculated, and none but the number of lines counts as a value.", "The Born charges, as means over directions and each element's atoms, are 2.87 for Hg, 2.27 for Cd and −2.57 for Se.", "Spin–orbit coupling closes the gap in r²SCAN+rVV10, so these values, which leave it out, may be far off.", "The remaining notes are on the crystal's structure and ground state.", "In r²SCAN+rVV10, a gap as narrow as this crystal's is often half the real one, or less."]}, "run_times": {"this_property": ["r²SCAN+rVV10 finite-difference Γ-point phonons with their ground state (4 atoms, 450 k-points): 30 s on 16 vCPUs (AMD EPYC).", "r²SCAN DFPT permittivity and Born charges with their ground state (4 atoms, 450 k-points, 2,187-point k-mesh for the density and further k-points of its own for the field's response): 36 s on 16 vCPUs (AMD EPYC).", "Together these used 18 vCPU-minutes."]}}